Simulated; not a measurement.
{"formula": "ErAgW2O8", "space_group": "C2/m", "property": "large polarons", "method": {"name": "r²SCAN, by Fröhlich's model and Feynman's solution of it, from the band masses, the Born charges and the vibrations at Γ", "program": "our DFT code", "known_error": "In our tests on six simple semiconductors and halides, the electrons' coupling lay within 20% of the value that follows from measurements in five (listed by Devreese, arXiv:cond-mat/0004497) and was half of it in CuCl (whose measured phonon we took from memory), and holes, edges of d or f bands and compounds of Pb, Bi or Po weren't tested; none of those tests used our PAW files with 4f in the core."}, "notes": ["Spin–orbit coupling is left out. Where an edge is made of the levels of W, other than s levels, it can change that carrier's mass severalfold, and the other values change with the mass.", "With 4f held in the core, the band edges are those of the other electrons, and the real crystal may have a 4f level between them.", "Masses are in electron masses, at the polar phonons' energy from each band edge, and α is the Fröhlich coupling. The model leaves out short-range forces, which can trap a carrier whatever its α.", "Here k is in the reciprocal vectors of the cell that is given.", "The remaining notes are on the crystal's structure and ground state.", "Er is calculated as trivalent, with its 4f electrons held in the core, so their moment and levels are left out. Its PAW file is pslibrary's, regenerated with an added f projector that was set by agreement with VASP.", "r²SCAN puts Cu's and Ag's filled d levels too high, so such a compound's gap is typically 0.8 to 1.5 eV too narrow, and can close.", "With spin–orbit coupling a gap in r²SCAN is usually too narrow, so it needn't be nearer the real one than the gap without.", "The ground state's values with spin–orbit coupling are our DFT code's without it, plus the changes that VASP finds in r²SCAN, since our DFT code can't add it with our PAW files that hold 4f electrons in the core."], "caution": "The crystal's structure or ground state is in some doubt; see the notes after the results.", "structure": {"cell": {"a": 9.808, "b": 10.652, "c": 7.18, "beta": 126.99}, "sites": [["Ag", "4i", 0.1818, 0, 0.5169], ["Er", "4g", 0, 0.193, 0], ["W", "4h", 0, 0.3325, 0.5], ["W", "4i", 0.2938, 0, 0.0305], ["O", "4i", 0.0591, 0, 0.8686], ["O", "4i", 0.4774, 0, 0.6617], ["O", "8j", 0.0477, 0.2324, 0.3495], ["O", "8j", 0.1697, 0.3691, 0.088], ["O", "8j", 0.2266, 0.3747, 0.7537]], "relaxed_in": "r²SCAN", "starting_structure": "a measured one from the Crystallography Open Database"}, "values": {"electron_frohlich_coupling": null, "electron_polaron_binding_meV": null, "electron_polaron_mass_m_e": null, "hole_frohlich_coupling": 5.57, "hole_polaron_binding_meV": null, "hole_polaron_mass_m_e": null, "mean_longitudinal_polar_phonon_meV": 52}, "ground_state": {"method": "r²SCAN", "program": "our DFT code", "energy_above_hull_meV_per_atom": 0, "magnetic_order_without_4f_moments": "none"}, "notes_on_the_results": {"notes": ["ε∞ is 4.51 and ε₀ is 15.1, and 1/ε∞ − 1/ε₀, as a mean over directions, is 0.155. The longitudinal polar modes that screen most lie between 17 and 116 meV. One mean stands for them only roughly.", "Electrons, at a point near k = (0, 0.42, 0): the conductivity mass is 2.0, and α uses ⟨√m⟩² = 2.1. Summed over the polar modes, α is 3.87, and with a mean phonon of 52 meV the length √(ħ/2mω) is 6.0 Å. The polaron is bound by 213 meV, and its mass is 5.1. So heavy a carrier, with so short a length, may really be a small polaron, which this model doesn't describe. None of these numbers for the electrons counts as a value, since in r²SCAN another valley at a point near k = (0.37, 0, 0.1), or a flat stretch of the band, lies within 0.05 eV of their edge, and the model leaves that out.", "Holes, at Γ: the conductivity mass is 2.7, and α uses ⟨√m⟩² = 3.9. Summed over the polar modes, α is 5.57, and with a mean phonon of 50 meV the length √(ħ/2mω) is 4.4 Å. The polaron is bound by 307 meV, and its mass is 79. With the band's anisotropy, the coupling is taken to add to the polaron's mass as α = 7.87 would in a round band. By direction and band, the masses run from about 1.0 to 15 or more, so one mass stands for them only roughly. The polaron's binding and mass count as no value, since so strongly coupled a carrier may well trap itself and hop, which a large polaron's model doesn't describe. At 0.60 Å⁻¹ from this edge the band is still within 0.03 eV of it, where even the heaviest fitted mass would put it 0.09 eV away. So the band is flatter along that way than the model takes it to be, or has another valley there, and these carriers' values are rough.", "The remaining notes are on the crystal's structure and ground state.", "The ground state's band edges weren't searched for again with spin–orbit coupling, so its gap with that may be too wide."]}, "run_times": {"this_property": ["Our DFT code, r²SCAN DFPT Γ-point phonons, permittivity and Born charges with their ground state (24 atoms, 36 k-points, 4×4×4 k-mesh for the field's response in a reduced basis): 17 min on 16 vCPUs (AMD EPYC).", "Our DFT code, r²SCAN single point with band energies, 2 runs (24 atoms, 36 k-points): 18 s (bands at 196 k-points) and 18 s (bands at 105 k-points) on 16 vCPUs (AMD EPYC).", "Our DFT code, r²SCAN single point with band energies, 4 runs (24 atoms, 36 k-points): from 15 s (bands at 5 k-points) to 21 s (bands at 15 k-points) on 4 vCPUs (AMD EPYC), summing to 74 s.", "Together these used 4.8 vCPU-hours."]}}